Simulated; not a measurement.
{"formula": "SnO2", "space_group": "P4_2/mnm", "property": "the optical frequencies, with the atoms that move in each", "method": {"name": "lattice dynamics at Γ, starting from the crystal as relaxed in HSE06+D3", "program": "our DFT code", "run_in": "HSE06+D3", "as_run": ["Our DFT code calculated the vibrations at Γ by perturbation theory in HSE06+D3, for the relaxed crystal."], "in_general": "The harmonic frequencies at the zone centre of the primitive cell are calculated in the ground state's own method and magnetic order, for a metal or an insulator. They leave out the longitudinal shift, anharmonicity and the rest of the zone, so they can't show that a crystal is stable. Against 15 or more crystals' measurements, r²SCAN's and HSE06's highest frequency was typically 2 or 3% off, more if soft. Our DFT code gives the force constants, or VASP the forces on displaced atoms, from which our own scripts take them. The scripts impose the crystal's symmetry and the acoustic sum rule, and find the modes."}, "notes": ["Our DFT code calculated the vibrations at Γ by perturbation theory in HSE06+D3, for the relaxed crystal."], "values": {"lowest_optical_vibration_at_Γ_in_cm⁻¹": 116, "highest_vibration_at_Γ_without_the_longitudinal_shift_in_cm⁻¹": 797}, "structure": {"cell": {"a": 4.722, "c": 3.179}, "sites": [["Sn", "2a", 0, 0, 0], ["O", "4f", 0.3058, 0.3058, 0]], "relaxed_in": "HSE06+D3", "starting_structure": "a measured one from the Crystallography Open Database"}, "notes_on_the_results": {"notes": ["Optical vibrations at Γ in cm⁻¹, each with the element that has the largest share of its kinetic energy: 116 (100% O), 154 (92% Sn), 247 (×2, 74% O), 293 (×2, 88% Sn), 388 (100% O), 474 (79% O), 479 (×2, 100% O), 581 (92% O), 621 (×2, 93% O), 642 (100% O), 797 (100% O). In a polar crystal these are the transverse frequencies.", "Each element's frequency in cm⁻¹, if one of its atoms moved in every primitive cell, all in step, with the other atoms held, as a root mean square over sites and directions: Sn 236 and O 499. That leaves out the forces between an atom and its own copies, the nearest 3.2 Å away, so an atom that moved alone could be far faster. The root mean square of all the frequencies at Γ, with the three acoustic ones as zero, is 430 cm⁻¹."]}, "run_times": {"this_calculation": ["Our DFT code, HSE06+D3 DFPT Γ-point phonons with their ground state (6 atoms, 250 k-points): 2.3 min on 16 vCPUs (Intel Xeon)."]}}